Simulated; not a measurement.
{"formula": "C12H14CoN4O4S2", "space_group": "P-1", "property": "electric field gradients and quadrupole couplings", "method": {"name": "r²SCAN+rVV10", "program": "dft", "known_error": "In our tests on 74 crystals, none a known magnet or with a U, 83 quadrupole couplings lay typically 10% from the measured ones, but small ones can be far off, and in four salts with nearly degenerate d orbitals Fe's Mössbauer splittings were mostly 1.6 to 3 times too large."}, "notes": ["The gradients are for atoms at rest. Vzz is the tensor's principal value of largest size. A coupling is the size of eQVzz/h, for the isotope's tabulated quadrupole moment Q (Stone, IAEA, INDC(NDS)-0833, 2021). A site's number counts its element's sites in the structure's order.", "The gradients are those of the magnetic state, whose order, uneven filling of the orbitals or slight distortion can give a site a gradient or an asymmetry that the structure's symmetry forbids. Where it makes a site's atoms differ, the largest is given. An NQR line leaves out the hyperfine field of that order, which would split it.", "Our tests had no ²H, and no ¹⁴N in a molecule. Where water or a CH₃, NH₃ or NH₄ group turns, a measured coupling is an average, and can be far smaller.", "The remaining notes are on the crystal's structure and ground state.", "Without a U, the gap in r²SCAN+rVV10 of a compound with moments on an open d shell can be several times too narrow.", "r²SCAN+rVV10 can choose the wrong magnetic order, or give one to a crystal that really has none."], "caution": "The crystal's structure or ground state is in some doubt; see the notes after the results.", "values": {"sites": {"Co": {"Vzz_1e21_V_per_m2": -15.4, "asymmetry": 0.3, "Vzz_axis": "at 19° to its shortest bond (to N)", "isotope": "59Co", "quadrupole_coupling_size_MHz": 157, "highest_NQR_line_MHz": 33.3}, "C1": {"Vzz_1e21_V_per_m2": -3.24, "asymmetry": 0.07}, "C2": {"Vzz_1e21_V_per_m2": -3.3, "asymmetry": 0.31}, "C3": {"Vzz_1e21_V_per_m2": -3.4, "asymmetry": 0.38}, "C4": {"Vzz_1e21_V_per_m2": 3.2, "asymmetry": 0.18}, "C5": {"Vzz_1e21_V_per_m2": 3.02, "asymmetry": 0.15}, "C6": {"Vzz_1e21_V_per_m2": -3.28, "asymmetry": 0.06}, "C7": {"Vzz_1e21_V_per_m2": 3.52, "asymmetry": 0.03}, "C8": {"Vzz_1e21_V_per_m2": 3.64, "asymmetry": 0.05}, "C9": {"Vzz_1e21_V_per_m2": 3.06, "asymmetry": 0.17}, "C10": {"Vzz_1e21_V_per_m2": 3.13, "asymmetry": 0.16}, "C11": {"Vzz_1e21_V_per_m2": -3.18, "asymmetry": 0.32}, "C12": {"Vzz_1e21_V_per_m2": -3.11, "asymmetry": 0.26}, "O1": {"Vzz_1e21_V_per_m2": -14.3, "asymmetry": 0.66, "isotope": "17O", "quadrupole_coupling_size_MHz": 8.87, "highest_NQR_line_MHz": 2.48}, "O2": {"Vzz_1e21_V_per_m2": -13.3, "asymmetry": 0.74, "isotope": "17O", "quadrupole_coupling_size_MHz": 8.23, "highest_NQR_line_MHz": 2.27}, "O3": {"Vzz_1e21_V_per_m2": 26.2, "asymmetry": 0.36, "isotope": "17O", "quadrupole_coupling_size_MHz": 16.2, "highest_NQR_line_MHz": 4.75}, "O4": {"Vzz_1e21_V_per_m2": 26.1, "asymmetry": 0.36, "isotope": "17O", "quadrupole_coupling_size_MHz": 16.2, "highest_NQR_line_MHz": 4.73}, "N1": {"Vzz_1e21_V_per_m2": -2.46, "asymmetry": 0.05, "isotope": "14N", "quadrupole_coupling_size_MHz": 1.22, "highest_NQR_line_MHz": 0.928}, "N2": {"Vzz_1e21_V_per_m2": -2.84, "asymmetry": 0.12, "isotope": "14N", "quadrupole_coupling_size_MHz": 1.4, "highest_NQR_line_MHz": 1.09}, "N3": {"Vzz_1e21_V_per_m2": 4.96, "asymmetry": 0.31, "isotope": "14N", "quadrupole_coupling_size_MHz": 2.45, "highest_NQR_line_MHz": 2.03}, "N4": {"Vzz_1e21_V_per_m2": 4.63, "asymmetry": 0.24, "isotope": "14N", "quadrupole_coupling_size_MHz": 2.29, "highest_NQR_line_MHz": 1.86}, "H1": {"Vzz_1e21_V_per_m2": 2.69, "asymmetry": 0.08, "isotope": "2H", "quadrupole_coupling_size_MHz": 0.186, "highest_NQR_line_MHz": 0.143}, "H2": {"Vzz_1e21_V_per_m2": 2.76, "asymmetry": 0.1, "isotope": "2H", "quadrupole_coupling_size_MHz": 0.19, "highest_NQR_line_MHz": 0.147}, "H3": {"Vzz_1e21_V_per_m2": 2.81, "asymmetry": 0.05, "isotope": "2H", "quadrupole_coupling_size_MHz": 0.194, "highest_NQR_line_MHz": 0.148}, "H4": {"Vzz_1e21_V_per_m2": 2.87, "asymmetry": 0.05, "isotope": "2H", "quadrupole_coupling_size_MHz": 0.198, "highest_NQR_line_MHz": 0.151}, "H5": {"Vzz_1e21_V_per_m2": 3.42, "asymmetry": 0.14, "isotope": "2H", "quadrupole_coupling_size_MHz": 0.236, "highest_NQR_line_MHz": 0.186}, "H6": {"Vzz_1e21_V_per_m2": 2.85, "asymmetry": 0.05, "isotope": "2H", "quadrupole_coupling_size_MHz": 0.197, "highest_NQR_line_MHz": 0.15}, "H7": {"Vzz_1e21_V_per_m2": 2.85, "asymmetry": 0.04, "isotope": "2H", "quadrupole_coupling_size_MHz": 0.197, "highest_NQR_line_MHz": 0.15}, "H8": {"Vzz_1e21_V_per_m2": 3.81, "asymmetry": 0.11, "isotope": "2H", "quadrupole_coupling_size_MHz": 0.264, "highest_NQR_line_MHz": 0.205}, "H9": {"Vzz_1e21_V_per_m2": 2.76, "asymmetry": 0.09, "isotope": "2H", "quadrupole_coupling_size_MHz": 0.191, "highest_NQR_line_MHz": 0.147}, "H10": {"Vzz_1e21_V_per_m2": 2.71, "asymmetry": 0.09, "isotope": "2H", "quadrupole_coupling_size_MHz": 0.187, "highest_NQR_line_MHz": 0.145}, "H11": {"Vzz_1e21_V_per_m2": 2.84, "asymmetry": 0.04, "isotope": "2H", "quadrupole_coupling_size_MHz": 0.196, "highest_NQR_line_MHz": 0.149}, "H12": {"Vzz_1e21_V_per_m2": 3.12, "asymmetry": 0.14, "isotope": "2H", "quadrupole_coupling_size_MHz": 0.215, "highest_NQR_line_MHz": 0.169}, "H13": {"Vzz_1e21_V_per_m2": 3.41, "asymmetry": 0.15, "isotope": "2H", "quadrupole_coupling_size_MHz": 0.235, "highest_NQR_line_MHz": 0.185}, "H14": {"Vzz_1e21_V_per_m2": 2.83, "asymmetry": 0.04, "isotope": "2H", "quadrupole_coupling_size_MHz": 0.196, "highest_NQR_line_MHz": 0.149}, "S1": {"Vzz_1e21_V_per_m2": 20.7, "asymmetry": 0.03, "isotope": "33S", "quadrupole_coupling_size_MHz": 34.7, "highest_NQR_line_MHz": 17.4}, "S2": {"Vzz_1e21_V_per_m2": 20.9, "asymmetry": 0.14, "isotope": "33S", "quadrupole_coupling_size_MHz": 35.0, "highest_NQR_line_MHz": 17.6}}}, "structure": {"cell": {"a": 5.436, "b": 10.962, "c": 13.431, "alpha": 87.34, "beta": 79.2, "gamma": 88.89}, "sites": [["Co", "2i", 0.0351, 0.2218, 0.4025], ["C", "2i", 0.0391, 0.2331, 0.1658], ["C", "2i", 0.1353, 0.5004, 0.2756], ["C", "2i", 0.1461, 0.9515, 0.2745], ["C", "2i", 0.1437, 0.5795, 0.1922], ["C", "2i", 0.1726, 0.8974, 0.1824], ["C", "2i", 0.2545, 0.2521, 0.5965], ["C", "2i", 0.3558, 0.5842, 0.1162], ["C", "2i", 0.3922, 0.9119, 0.1115], ["C", "2i", 0.4196, 0.0168, 0.8651], ["C", "2i", 0.4442, 0.4934, 0.8743], ["C", "2i", 0.4533, 0.9628, 0.7728], ["C", "2i", 0.461, 0.5736, 0.7913], ["O", "2i", 0.2385, 0.914, 0.5548], ["O", "2i", 0.2529, 0.6458, 0.5602], ["O", "2i", 0.3027, 0.0725, 0.384], ["O", "2i", 0.3232, 0.3477, 0.3612], ["N", "2i", -0.0003, 0.2248, 0.2553], ["N", "2i", 0.1232, 0.2263, 0.5405], ["N", "2i", 0.3328, 0.0193, 0.2949], ["N", "2i", 0.3316, 0.425, 0.2818], ["H", "2i", -0.0203, 0.4925, 0.3389], ["H", "2i", -0.0164, 0.9447, 0.3344], ["H", "2i", -0.019, 0.6374, 0.1897], ["H", "2i", 0.0186, 0.844, 0.1681], ["H", "2i", 0.25, 0.9643, 0.4918], ["H", "2i", 0.2452, 0.0021, 0.918], ["H", "2i", 0.2739, 0.4927, 0.9309], ["H", "2i", 0.3083, 0.6517, 0.4868], ["H", "2i", 0.3163, 0.6379, 0.7781], ["H", "2i", 0.318, 0.905, 0.7491], ["H", "2i", 0.3656, 0.6469, 0.0509], ["H", "2i", 0.4076, 0.6514, 0.5883], ["H", "2i", 0.4066, 0.9073, 0.5714], ["H", "2i", 0.4181, 0.8685, 0.0395], ["S", "2i", 0.0799, 0.246, 0.0433], ["S", "2i", 0.4371, 0.2849, 0.6739]], "relaxed_in": "r²SCAN+rVV10", "starting_structure": "a measured one from the Crystallography Open Database"}, "ground_state": {"method": "r²SCAN+rVV10", "program": "dft", "energy_above_hull_meV_per_atom": 311, "magnetic_order": "ferromagnetic", "kind_of_order_is_decided_in_this_method": false}, "notes_on_the_results": {"notes": ["By Löwdin's projections, Co's d orbitals hold 7.23 electrons, and dxy + dx²−y² − (dxz + dyz)/2 − dz² is −0.43, with z along the axis of Vzz. These counts move charge from anions to cations, so they compare only between sites with like neighbours, and to about 0.03 electron. A positive imbalance makes Vzz more positive, but uneven p orbitals, which aren't counted, often outweigh it.", "The remaining notes are on the crystal's structure and ground state.", "Its volume ends 6% smaller than in the measured structure from which it began. The calculation leaves out thermal and zero-point expansion.", "The magnetic order is undecided, since the lowest states are too close to rank with confidence."]}, "run_times": {"this_property": ["r²SCAN+rVV10 single point with electric field gradients (74 atoms, 64 k-points, spin-polarised): 4.2 min on 16 vCPUs (Intel Xeon).", "r²SCAN+rVV10 single point (74 atoms, 64 k-points, spin-polarised): 6.1 min on 16 vCPUs (Intel Xeon).", "Together these used 2.8 vCPU-hours."]}}